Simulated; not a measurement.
{"step": "EtCpH* → (EtCp)* + H*", "abbreviations": {"EtCpH": "1-ethylcyclopentadiene, C7H10", "EtCp": "ethylcyclopentadienyl, C7H9"}, "face": "Rh(211)", "about": "Part of a network of reactions for the thermal atomic layer deposition of Rh on itself. The slab was cut from the crystal at rev-vdW-DF2's lattice (a = 3.811 Å), and is 8.4 Å thick, with its lowest 50% of atoms held. It has (111) terraces three atoms wide, between (100) steps. In rev-vdW-DF2's tests of this slab with Cl, CO and an adatom, a finer k-mesh than the energies' moved an energy of adsorption by up to 0.02 eV (1.3%), a wider cell (where the site was the same) by 0.006 eV (0.4%), and more held layers by 0.03 eV (1.7%), where the percentages are of those energies' mean size. The clean slab has no moment in rev-vdW-DF2, but r²SCAN+rVV10 has a magnetic state that is 2 meV an atom lower, which isn't used.", "method": "Plane-wave PAW DFT in our DFT code. rev-vdW-DF2 made the structures and vibrations, from starts that learned potentials proposed, and r²SCAN+rVV10, optB88-vdW and RPBE are single points on those structures. optB88-vdW is close kin to rev-vdW-DF2, so their agreement shows little, and RPBE has no dispersion, so it binds large fragments too weakly. A star marks what is adsorbed. Each fragment is alone in its cell on a clean face, where a film that grows is crowded and rough. Energies are electronic, with no zero-point energy unless they say so. The slab is Rh72, with its lowest 36 atoms held, in a cell of 1.07 nm² by 25 Å, with a dipole correction. Its k-mesh is 2×2 shifted for structures and 3×3 for energies, which are extrapolated from a Gaussian smearing of 0.2 eV. Each energy had a search for lower electronic states. rev-vdW-DF2's also tested for a magnet, and the other methods have spin only where it found one. Wavenumbers are with the slab held still, so by the reduced mass the stretch of a bond to one of its atoms is too low, by up to about half where that atom is much the lighter. Reactants and products are each at their lowest found, and apart, from runs that aren't among those timed here. Free molecules and solids were relaxed in rev-vdW-DF2 too, in cells and meshes of their own, and each method has one cutoff for them and the slab. Atoms count as bonded within 1.22 times the sum of their covalent radii plus 0.1 Å, and hollows of different stacking aren't told apart.", "search": "The learned potential PET-MAD began 18 scans and 40 guesses with the bonds half made, and refined the lowest, which it also tried at 24 other places. Another learned potential climbed from 32 copies of the lowest tops. DFT tried 3 of the lowest paths, and a lower one may exist. Moves between sites and conformers are taken to be faster than the step. One calculator jumped between all these structures, which is the likely cause of any warning on its trajectory's energy.", "known_errors": ["Against 15 barriers of small molecules on Ru, Rh, Ir and NiAl, derived from measurements (three are those of functionals that match molecular beams, one of them RPBE), the mean absolute error was 0.41 eV (46% of the mean size) in rev-vdW-DF2, 0.50 (55%) in r²SCAN+rVV10, 0.35 (39%) in optB88-vdW and 0.16 (18%) in RPBE. On average rev-vdW-DF2 put the 7 from the gas 0.56 eV (77%) too low, the 5 splittings on the surface 0.29 eV (31%) too low and the 3 recombinations 0.28 eV (22%) too high. In rev-vdW-DF2, 29 differences between them of over 0.2 eV (0.87 on average) were 58% off, and 86% had the right sign. So rev-vdW-DF2 missed our pass mark (0.2 eV and 25%, with differences under 50% off and 85% right in sign). RPBE met it. Trends between faces are barely tested. No measured case had a halogen, a precursor or a large ligand, or was on Mo or a silicide.", "A random 162 steps were searched again on PET-MAD alone, about three times as hard and from another seed. In rev-vdW-DF2 its top was over 0.1 eV lower (about 14% of a typical barrier) in 24, and that much higher in 11. Only 10 of the lower ones were converged saddles that lead to the products, and those were at most 0.5 eV lower.", "As a test of the program alone, VASP made r²SCAN+rVV10 single points on the same structures for 1099 steps of smaller fragments without spin. Its barriers differed from our DFT code's by a mean 0.004 eV (0.6% of their mean size), and by at most 0.03."], "outcome": "The top is a saddle that was converged on DFT's forces, with a negative curvature along its mode. DFT relaxations from its two sides gave the structures before and after it. Those could stop at 0.05 eV/Å, so either may be a shelf and no true minimum.", "top_above_the_reactants_eV": {"rev-vdW-DF2": 0.55, "r²SCAN+rVV10": 0.55, "optB88-vdW": 0.65, "RPBE": 0.64, "range": "0.10 eV, 17% of their mean size (0.10 eV without RPBE)"}, "top_above_the_free_molecule_eV": {"rev-vdW-DF2": -2.41, "r²SCAN+rVV10": -2.8, "optB88-vdW": -2.28, "RPBE": -0.65, "range": "2.15 eV, 106% of their mean size (0.52 eV without RPBE)", "signs": "agree"}, "reaction_energy_eV": {"rev-vdW-DF2": -0.31, "r²SCAN+rVV10": -0.38, "optB88-vdW": -0.23, "RPBE": -0.23, "range": "0.15 eV, 52% of their mean size (0.15 eV without RPBE)", "signs": "agree"}, "rates": {"about": "By transition-state theory, at kT/h over the highest in free energy of the top and the two sides, with no tunnelling, diffusion or count of equivalent paths. Where two fragments meet, a constant is per site, and is to be multiplied by both coverages. The adsorbate's atoms vibrate harmonically on a rigid slab, with imaginary modes and those under 50 cm⁻¹ raised to that, which understates the entropy of what is loosely bound.", "°C": [200, 300, 400], "forward": {"rev-vdW-DF2_zero_point_change_to_the_top_eV": -0.13, "rev-vdW-DF2_prefactor_over_the_top_at_300_°C_per_s": "7.4e+12", "log10_rate_constant_per_s": {"rev-vdW-DF2": [8.4, 9.2, 9.8], "r²SCAN+rVV10": [8.3, 9.2, 9.8], "optB88-vdW": [7.3, 8.4, 9.1], "RPBE": [7.4, 8.4, 9.1], "range": [1.1, 0.8, 0.7], "range_without_RPBE": [1.1, 0.8, 0.7]}}, "backward": {"rev-vdW-DF2_zero_point_change_to_the_top_eV": 0.01, "rev-vdW-DF2_prefactor_over_the_top_at_300_°C_per_s": "6.3e+12", "log10_rate_constant_per_s": {"rev-vdW-DF2": [3.5, 5.2, 6.3], "r²SCAN+rVV10": [2.7, 4.5, 5.8], "optB88-vdW": [3.4, 5.0, 6.2], "RPBE": [3.4, 5.1, 6.2], "range": [0.8, 0.7, 0.5], "range_without_RPBE": [0.8, 0.7, 0.5]}}, "from_the_gas": {"about": "Of an ideal gas that is trapped at every collision, and then either leaves or takes this step, on 15 sites a nm².", "collisions_per_site_and_s_at_10_Pa": [8300.0, 7600.0, 7000.0], "log10_chance_per_collision": {"rev-vdW-DF2": [0.0, 0.0, 0.0], "r²SCAN+rVV10": [0.0, 0.0, 0.0], "optB88-vdW": [0.0, 0.0, 0.0], "RPBE": [0.0, -0.1, -0.3], "range": [0.0, 0.1, 0.3], "range_without_RPBE": [0.0, 0.0, 0.0]}}}, "in_rev-vdW-DF2": {"apart": {"EtCpH*": "C to 1 Rh (×4)", "(EtCp)*": "C to 1 Rh (×5)", "H*": "H to 2 Rh"}, "along_the_path": {"before": {"eV_against_the_top_on_the_structures_mesh": -0.18, "parting_C15–H17_Å": 1.15, "bonded": "C to 1 Rh (×5)"}, "top": {"eV_against_the_top_on_the_structures_mesh": 0.0, "parting_C15–H17_Å": 1.55, "bonded": "C to 1 Rh (×5); H to 1 Rh"}, "after": {"eV_against_the_top_on_the_structures_mesh": -0.75, "parting_C15–H17_Å": 2.74, "bonded": "C to 1 Rh (×5); H to 2 Rh"}}, "at_the_top": {"bonds_to_the_slab_Å": {"C8–Rh(s)": [2.18], "C9–Rh(s)": [2.17], "C11–Rh(s)": [2.17], "C13–Rh(s)": [2.16], "C15–Rh(s)": [2.25], "H17–Rh(s)": [1.64]}, "own_bonds_Å": {"C1–C5": 1.53, "C5–C8": 1.5, "C8–C9": 1.44, "C9–C11": 1.48, "C11–C13": 1.47, "C8–C15": 1.5, "C13–C15": 1.46}, "bader_charge_e": -0.09, "bader_charges_e": {"C1": 0.02, "C5": 0.07, "C8": -0.07, "C9": -0.09, "C11": -0.08, "C13": -0.09, "C15": -0.07}, "work_function_eV": {"clean": 5.15, "with_it": 4.23}, "d_band_centre_of_the_bonded_atoms_when_clean_eV": -1.69, "largest_move_of_a_slab_atom_Å": 0.13, "wavenumbers_cm-1": "824i 62 81 106 124 142 211 255 316 372 373 403 487 565 610 660 733 755 768 803 842 859 927 948 953 1014 1027 1046 1060 1139 1179 1232 1261 1265 1294 1321 1355 1390 1409 1436 1439 1836 2873 2919 2939 2982 3007 3027 3031 3069 3086", "structure_Å": "C1 0.00 0.00 2.64; H2 1.00 -0.45 2.74; H3 -0.05 0.87 3.31; H4 -0.10 0.36 1.60; C5 -1.11 -1.00 2.98; H6 -2.09 -0.53 2.85; H7 -1.03 -1.28 4.05; C8 -1.07 -2.27 2.17; C9 -2.21 -3.09 1.84; H10 -3.24 -2.83 2.11; C11 -1.79 -4.48 1.56; H12 -2.43 -5.32 1.84; C13 -0.35 -4.52 1.85; H14 0.15 -5.43 2.20; C15 0.12 -3.18 2.19; H16 0.89 -3.03 2.95; H17 1.18 -2.68 1.18; Rh(s) -1.56 -2.04 0.06; Rh(s) -1.87 -4.60 -0.60; Rh(s) 0.62 -3.76 0.08"}}, "notes": ["No barrier was sought between the gas and its adsorbed state."], "run_times": ["a search for a fragment's poses with the learned potential PET-MAD (89 atoms): 1,026 s on 16 vCPUs (Intel Xeon).", "a search for a step's saddles with the learned potential PET-MAD (89 atoms): 442 s on 16 vCPUs (AMD EPYC).", "rev-vdW-DF2 search for a saddle and its ends in our DFT code, with the learned potential PET-MAD choosing the steps (89 atoms): 673 s on 16 vCPUs (AMD EPYC).", "rev-vdW-DF2 relaxation of a slab in our DFT code (72 atoms): 34 s on 16 vCPUs (AMD EPYC).", "rev-vdW-DF2 single point on a slab in our DFT code, with a search for lower electronic states, 3 runs (72 to 89 atoms): 25 to 1,424 s each on 16 vCPUs (AMD EPYC, Intel Xeon).", "r²SCAN+rVV10 single point on a slab in our DFT code, with a search for lower electronic states, 2 runs (72 to 89 atoms): 122 to 231 s each on 16 vCPUs (AMD EPYC, Intel Xeon).", "optB88-vdW single point on a slab in our DFT code, with a search for lower electronic states, 2 runs (72 to 89 atoms): 38 to 56 s each on 16 vCPUs (AMD EPYC).", "RPBE single point on a slab in our DFT code, with a search for lower electronic states, 2 runs (72 to 89 atoms): 29 to 79 s each on 16 vCPUs (AMD EPYC, Intel Xeon).", "searches for saddles and their ends with a learned potential, and not DFT (89 atoms): 31 s on one shared H100.", "rev-vdW-DF2 force constants of an adsorbate by finite differences in our DFT code, 3 runs (89 atoms): 636 to 1,682 s each on 16 vCPUs (AMD EPYC, Intel Xeon)."]}